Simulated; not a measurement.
{"material": "NbPt₂ on AlN(10-10)", "family": "contacts to nitride semiconductors", "design": {"semiconductor": "AlN", "face": "(10-10)", "contact": "NbPt2"}, "name": "NbPt₂ on AlN(10-10)", "semiconductor": "AlN", "semiconductor_face": "(10-10)", "contact": "NbPt2", "contact_structure": "relaxed from COD 1523673", "contact_space_group": "Immm", "spin": "none, so any magnetic order is left out", "terminating_element": null, "segregated_element": null, "method": "Periodic cells of alternating semiconductor and contact, each with two interfaces and its own orientation of the contact, which takes the strain. The learned potential PET-MAD chose each cell's endings and arrangement. Our DFT code then relaxed all but the semiconductor's middle in r²SCAN (PAW, 480 eV). A barrier joins r²SCAN's Fermi level to the bulk's HSE06 band edges through the electrostatic potential in that middle, with spin–orbit coupling in the valence edge. It and the interface energy are means of the cell's two interfaces. The interface energy is against the bulk semiconductor and the strained contact, whose strain energy is the learned potential's, at the chemical potentials given, which are in the middle of any range that is left free, and against the pure element for any added atoms. That with no reservoir has each cell at the potentials that favour it least, of those that the two crystals allow. A relaxation has settled once its forces are under 0.12 eV/Å and the next step promises under 0.03 eV, or once they are under 0.35 eV/Å and two steps have gained under 0.03 eV.", "check_against_measurements": {"summary": "This method failed its comparison with measurements on such contacts. Against published electron barriers of 13 contacts on GaN and AlN, it was 1.16 eV off (root mean square), though studies of n-type and p-type layers differ by more than that among themselves. Within one study, the difference between two contacts was 1.00 eV off, which is worse than the 0.42 eV of predicting none. AlGaN₂, BN, most compounds and interface energies are unchecked. That comparison came before the search was made to favour stoichiometric faces, and a rerun of most of its cases was still worse than predicting none. The calculated gaps of GaN and AlN are 3.15 and 5.61 eV, against a measured 3.43 (Liu et al., MRS Proceedings) and 6.02 (Physical Review B 82, 075208, 2010). So these values are this method's, and aren't known to be a real contact's.", "properties": {}}, "notes": ["every interface is clean and at 0 K; the search lets the outer 3 to 4 Å of each crystal mix, which for a reactive metal can take up most or all of the contact, as that may be only 11 Å thick", "the search is short and can miss the lowest arrangement, and the barriers have no image lowering or band bending", "the k-mesh is shifted to leave out the zone's centre, so states at a band's very edge aren't sampled; a negative barrier means that the Fermi level lies in the band, and its size is rough", "VASP supplied the band edges' small steps from the k-mesh to the true extrema, and the spin–orbit shift", "in choosing the cells, any more or less N than a stoichiometric face has was priced at whichever end of the semiconductor's range of chemical potentials favours it least"], "electron_barrier_eV": 2.84, "hole_barrier_eV": 2.76, "hse06_band_gap_eV": 5.61, "interface_energy_J_per_m2": 2.39, "interface_energy_with_no_reservoir_J_per_m2": 2.65, "values_are": "means over the cells", "cells_without_a_result": 0, "barrier_standard_error_eV": 0.19, "barrier_standard_error_is": "from the 0.27 eV by which such a contact's cells usually scatter", "chemical_potentials_against_the_elements_eV": {"Al": -1.63, "N": -1.63, "Nb": -1.16, "Pt": -0.58}, "cells": [{"contact_face": "(013)", "contact_strains_percent": [6.8, -6.1], "area_angstrom2": 61.8, "formula": "Al72N72Nb19Pt34", "electron_barrier_eV": 2.77, "hole_barrier_eV": 2.83, "interface_energy_J_per_m2": 2.18, "rough_electron_barriers_at_the_semiconductors_upper_and_lower_faces_from_the_field_in_its_middle_eV": [2.64, 2.91], "k_mesh": [4, 4, 1], "largest_force_eV_per_angstrom": 0.099, "relaxation_settled": true, "thickest_mixed_layer_angstrom": 0.0, "contact_atoms": 53, "contact_atoms_over_3.6_angstrom_from_the_semiconductors": 36, "structure_from_the_learned_potential": {"lattice_angstrom": [[6.212, 4.974, 0.0], [-6.212, 4.974, 0.0], [1.676, -1.915, 38.49]], "species": ["Nb", "Nb", "Pt", "Pt", "Nb", "Pt", "Pt", "Pt", "Pt", "Pt", "Pt", "Pt", "Pt", "Nb", "Nb", "Nb", "Pt", "Al", "Al", "Al", "N", "Al", "N", "N", "N", "Al", "Al", "N", "N", "N", "Al", "N", "Al", "N", "N", "Al", "Al", "Al", "N", "Al", "N", "N", "N", "N", "N", "Al", "Al", "Al", "Al", "Al", "N", "Al", "N", "Al", "N", "Al", "N", "Al", "N", "Al", "N", "Al", "N", "Al", "N", "Al", "N", "Al", "N", "Al", "N", "Al", "N", "Al", "N", "Al", "N", "Al", "N", "Al", "N", "Al", "N", "Al", "N", "Al", "N", "Al", "N", "Al", "N", "Al", "N", "Al", "N", "Al", "N", "Al", "N", "Al", "N", "Al", "N", "Al", "N", "Al", "N", "Al", "N", "Al", "N", "Al", "N", "Al", "N", "Al", "N", "Al", "N", "Al", "N", "Al", "N", "Al", "N", "Al", "N", "Al", "N", "Al", "Al", "Al", "N", "N", "Al", "N", "N", "N", "Al", "Al", "Al", "Al", "N", "N", "N", "Al", "N", "Al", "N", "N", "N", "Al", "Al", "N", "N", "Al", "Al", "Al", "Al", "N", "N", "Nb", "Nb", "Nb", "Pt", "Pt", "Pt", "Nb", "Pt", "Pt", "Pt", "Pt", "Pt", "Pt", "Pt", "Pt", "Nb", "Nb", "Nb", "Pt", "Pt", "Pt", "Nb", "Nb", "Nb", "Pt", "Pt", "Pt", "Pt", "Pt", "Pt", "Nb", "Nb", "Nb", "Pt", "Pt", "Pt"], "cartesian_positions_angstrom": [[1.572, 1.677, -15.934], [-0.24, 9.38, -15.89], [-2.086, 4.786, -15.802], [0.126, 6.311, -15.794], [2.616, 5.182, -15.735], [2.206, 7.948, -15.701], [-1.28, 1.937, -15.696], [-2.236, 7.678, -15.4], [0.492, 3.828, -14.767], [-4.281, 4.959, -13.791], [4.268, 4.902, -13.702], [1.64, 5.852, -13.34], [-1.54, 5.757, -13.344], [-2.646, 2.771, -13.271], [0.019, 7.959, -13.201], [2.575, 2.716, -13.145], [-0.075, 1.823, -13.071], [-0.04, 4.968, -11.319], [-3.07, 5.033, -11.281], [3.084, 5.033, -11.253], [-3.035, 3.101, -11.271], [-0.004, 0.169, -11.221], [0.002, 8.183, -11.228], [3.044, 3.094, -11.21], [0.013, 3.073, -11.195], [1.582, 7.49, -10.365], [-1.565, 7.477, -10.342], [1.517, 5.6, -10.337], [-4.623, 5.568, -10.3], [-1.543, 5.594, -10.294], [-1.524, 2.49, -10.3], [4.622, 5.571, -10.286], [1.52, 2.483, -10.263], [1.56, 8.051, -8.566], [-1.556, 8.055, -8.551], [1.542, 4.995, -8.515], [-4.647, 4.972, -8.505], [-1.552, 4.986, -8.5], [-1.552, 3.088, -8.524], [4.649, 4.975, -8.498], [1.549, 3.095, -8.509], [0.001, 0.595, -7.63], [3.097, 5.573, -7.625], [-0.001, 5.578, -7.622], [-3.106, 5.573, -7.617], [0.002, 7.472, -7.636], [3.104, 7.468, -7.624], [-3.103, 7.471, -7.617], [-0.003, 2.496, -7.608], [0.001, 4.989, -5.82], [-0.001, 3.09, -5.831], [-3.105, 4.986, -5.818], [-3.108, 3.087, -5.84], [3.104, 4.988, -5.821], [3.108, 3.09, -5.835], [0.001, 0.012, -5.822], [0.001, 8.061, -5.846], [-1.553, 2.501, -4.931], [4.659, 5.576, -4.931], [1.553, 7.475, -4.931], [1.553, 5.576, -4.931], [1.553, 2.501, -4.931], [-4.659, 5.576, -4.931], [-1.553, 7.475, -4.931], [-1.553, 5.576, -4.931], [1.553, 4.988, -3.138], [1.553, 3.089, -3.138], [-1.553, 4.988, -3.138], [-1.553, 3.089, -3.138], [4.659, 4.988, -3.138], [-1.553, 8.062, -3.138], [-4.659, 4.988, -3.138], [1.553, 8.062, -3.138], [0.0, 2.501, -2.242], [0.0, 0.602, -2.242], [-3.106, 2.501, -2.242], [3.106, 5.576, -2.242], [3.106, 2.501, -2.242], [-3.106, 5.576, -2.242], [0.0, 7.475, -2.242], [0.0, 5.576, -2.242], [3.106, 4.988, -0.448], [3.106, 3.089, -0.448], [0.0, 4.988, -0.448], [0.0, 3.089, -0.448], [0.0, 0.014, -0.448], [0.0, 8.062, -0.448], [-3.106, 4.988, -0.448], [-3.106, 3.089, -0.448], [1.553, 2.501, 0.448], [-4.659, 5.576, 0.448], [-1.553, 2.501, 0.448], [4.659, 5.576, 0.448], [-1.553, 7.475, 0.448], [-1.553, 5.576, 0.448], [1.553, 7.475, 0.448], [1.553, 5.576, 0.448], [4.659, 4.988, 2.242], [-1.553, 8.062, 2.242], [1.553, 4.988, 2.242], [1.553, 3.089, 2.242], [-4.659, 4.988, 2.242], [1.553, 8.062, 2.242], [-1.553, 4.988, 2.242], [-1.553, 3.089, 2.242], [3.106, 2.501, 3.138], [-3.106, 5.576, 3.138], [0.0, 2.501, 3.138], [0.0, 0.602, 3.138], [0.0, 7.475, 3.138], [0.0, 5.576, 3.138], [-3.106, 2.501, 3.138], [3.106, 5.576, 3.138], [0.0, 0.014, 4.931], [0.0, 8.062, 4.931], [3.106, 4.988, 4.931], [3.106, 3.089, 4.931], [-3.106, 4.988, 4.931], [-3.106, 3.089, 4.931], [0.0, 4.988, 4.931], [0.0, 3.089, 4.931], [-1.551, 7.474, 5.821], [-1.55, 5.576, 5.846], [1.552, 2.498, 5.823], [-4.659, 5.576, 5.848], [1.55, 7.478, 5.815], [1.545, 5.578, 5.83], [-1.549, 2.501, 5.814], [4.662, 5.576, 5.835], [1.529, 4.978, 7.601], [4.67, 4.984, 7.615], [-1.539, 4.986, 7.632], [-1.54, 3.089, 7.613], [1.545, 8.069, 7.614], [-4.66, 4.993, 7.64], [-1.545, 8.059, 7.631], [1.549, 3.081, 7.637], [3.082, 5.584, 8.464], [3.107, 7.481, 8.457], [-3.098, 7.466, 8.499], [0.011, 7.465, 8.511], [-0.009, 2.49, 8.52], [-3.087, 5.58, 8.549], [-0.006, 0.594, 8.568], [0.01, 5.562, 8.586], [3.037, 5.0, 10.201], [-3.086, 3.11, 10.237], [-3.03, 4.985, 10.329], [3.12, 3.104, 10.317], [0.022, 8.058, 10.321], [-0.029, 3.069, 10.345], [-0.04, 9.95, 10.375], [0.024, 4.968, 10.402], [4.541, 5.548, 11.144], [-4.614, 5.604, 11.204], [1.553, 2.565, 11.212], [1.624, 7.556, 11.221], [-1.629, 2.455, 11.227], [-1.509, 7.44, 11.248], [1.593, 5.629, 11.321], [-1.508, 5.517, 11.349], [3.572, 4.853, 12.959], [-4.455, 5.454, 13.196], [0.87, 5.929, 13.478], [-0.051, 8.569, 13.449], [-3.404, 2.857, 13.494], [1.38, 3.255, 13.589], [-1.314, 4.379, 13.582], [-2.331, 7.069, 13.611], [-0.679, 1.508, 13.659], [2.423, 6.014, 15.659], [-2.606, 5.473, 15.791], [0.262, 4.445, 15.8], [-4.705, 3.874, 15.8], [-0.486, 7.105, 15.831], [-1.804, 2.77, 15.866], [5.065, 4.883, 15.822], [2.986, 3.282, 15.872], [0.861, 1.686, 15.975], [-3.674, 6.691, 18.165], [-1.602, 8.335, 18.14], [-5.79, 5.034, 18.1], [-3.016, 3.949, 18.085], [-0.941, 5.638, 18.146], [1.142, 7.253, 18.128], [-0.298, 2.835, 18.184], [1.753, 4.498, 18.132], [3.854, 6.139, 18.108], [-1.339, 4.137, 20.41], [0.731, 5.781, 20.458], [2.867, 7.41, 20.423], [-0.767, 1.257, 20.462], [1.31, 2.895, 20.49], [3.302, 4.648, 20.322], [-4.346, 5.123, 20.381], [-2.279, 6.75, 20.644], [-0.24, 8.473, 20.545]]}, "structure_relaxed_in_r2scan": {"lattice_angstrom": [[6.212, 4.974, 0.0], [-6.212, 4.974, 0.0], [1.485, -1.965, 38.383]], "species": ["Nb", "Nb", "Pt", "Pt", "Nb", "Pt", "Pt", "Pt", "Pt", "Pt", "Pt", "Pt", "Pt", "Nb", "Nb", "Nb", "Pt", "Al", "Al", "Al", "N", "Al", "N", "N", "N", "Al", "Al", "N", "N", "N", "Al", "N", "Al", "N", "N", "Al", "Al", "Al", "N", "Al", "N", "N", "N", "N", "N", "Al", "Al", "Al", "Al", "Al", "N", "Al", "N", "Al", "N", "Al", "N", "Al", "N", "Al", "N", "Al", "N", "Al", "N", "Al", "N", "Al", "N", "Al", "N", "Al", "N", "Al", "N", "Al", "N", "Al", "N", "Al", "N", "Al", "N", "Al", "N", "Al", "N", "Al", "N", "Al", "N", "Al", "N", "Al", "N", "Al", "N", "Al", "N", "Al", "N", "Al", "N", "Al", "N", "Al", "N", "Al", "N", "Al", "N", "Al", "N", "Al", "N", "Al", "N", "Al", "N", "Al", "N", "Al", "N", "Al", "N", "Al", "N", "Al", "N", "Al", "Al", "Al", "N", "N", "Al", "N", "N", "N", "Al", "Al", "Al", "Al", "N", "N", "N", "Al", "N", "Al", "N", "N", "N", "Al", "Al", "N", "N", "Al", "Al", "Al", "Al", "N", "N", "Nb", "Nb", "Nb", "Pt", "Pt", "Pt", "Nb", "Pt", "Pt", "Pt", "Pt", "Pt", "Pt", "Pt", "Pt", "Nb", "Nb", "Nb", "Pt", "Pt", "Pt", "Nb", "Nb", "Nb", "Pt", "Pt", "Pt", "Pt", "Pt", "Pt", "Nb", "Nb", "Nb", "Pt", "Pt", "Pt"], "cartesian_positions_angstrom": [[1.96, 1.373, -15.945], [-0.16, 9.583, -15.896], [-1.899, 4.843, -15.818], [0.26, 6.356, -15.788], [2.761, 5.353, -15.734], [2.246, 8.138, -15.674], [-1.371, 2.081, -15.554], [-2.061, 7.864, -15.334], [0.834, 3.66, -15.175], [-4.237, 5.044, -13.62], [4.262, 5.061, -13.583], [1.547, 5.779, -13.384], [-1.49, 5.786, -13.364], [-2.784, 2.776, -13.238], [0.047, 8.044, -13.287], [2.659, 2.764, -13.184], [-0.026, 2.008, -13.064], [-0.024, 4.981, -11.314], [-3.068, 5.046, -11.247], [3.09, 5.029, -11.255], [-3.044, 3.111, -11.221], [0.009, 0.186, -11.267], [0.004, 8.186, -11.273], [3.051, 3.094, -11.199], [0.01, 3.099, -11.155], [1.563, 7.5, -10.375], [-1.55, 7.499, -10.363], [1.528, 5.612, -10.32], [-4.631, 5.584, -10.286], [-1.53, 5.615, -10.288], [-1.526, 2.494, -10.297], [4.64, 5.582, -10.286], [1.529, 2.495, -10.274], [1.553, 8.06, -8.555], [-1.55, 8.064, -8.548], [1.546, 5.002, -8.526], [-4.654, 4.981, -8.514], [-1.548, 4.998, -8.512], [-1.552, 3.099, -8.511], [4.657, 4.985, -8.513], [1.554, 3.103, -8.501], [0.002, 0.603, -7.62], [3.102, 5.578, -7.622], [0.001, 5.582, -7.615], [-3.105, 5.578, -7.616], [0.002, 7.476, -7.64], [3.102, 7.475, -7.631], [-3.099, 7.477, -7.627], [-0.001, 2.504, -7.613], [0.0, 4.99, -5.827], [-0.001, 3.091, -5.822], [-3.106, 4.988, -5.828], [-3.109, 3.088, -5.832], [3.104, 4.989, -5.83], [3.109, 3.09, -5.83], [-0.0, 0.014, -5.829], [0.0, 8.062, -5.838], [-1.553, 2.501, -4.931], [4.659, 5.576, -4.931], [1.553, 7.475, -4.931], [1.553, 5.576, -4.931], [1.553, 2.501, -4.931], [-4.659, 5.576, -4.931], [-1.553, 7.475, -4.931], [-1.553, 5.576, -4.931], [1.553, 4.988, -3.138], [1.553, 3.089, -3.138], [-1.553, 4.988, -3.138], [-1.553, 3.089, -3.138], [4.659, 4.988, -3.138], [-1.553, 8.062, -3.138], [-4.659, 4.988, -3.138], [1.553, 8.062, -3.138], [0.0, 2.501, -2.242], [0.0, 0.602, -2.242], [-3.106, 2.501, -2.242], [3.106, 5.576, -2.242], [3.106, 2.501, -2.242], [-3.106, 5.576, -2.242], [0.0, 7.475, -2.242], [0.0, 5.576, -2.242], [3.106, 4.988, -0.448], [3.106, 3.089, -0.448], [0.0, 4.988, -0.448], [0.0, 3.089, -0.448], [0.0, 0.014, -0.448], [0.0, 8.062, -0.448], [-3.106, 4.988, -0.448], [-3.106, 3.089, -0.448], [1.553, 2.501, 0.448], [-4.659, 5.576, 0.448], [-1.553, 2.501, 0.448], [4.659, 5.576, 0.448], [-1.553, 7.475, 0.448], [-1.553, 5.576, 0.448], [1.553, 7.475, 0.448], [1.553, 5.576, 0.448], [4.659, 4.988, 2.242], [-1.553, 8.062, 2.242], [1.553, 4.988, 2.242], [1.553, 3.089, 2.242], [-4.659, 4.988, 2.242], [1.553, 8.062, 2.242], [-1.553, 4.988, 2.242], [-1.553, 3.089, 2.242], [3.106, 2.501, 3.138], [-3.106, 5.576, 3.138], [0.0, 2.501, 3.138], [0.0, 0.602, 3.138], [0.0, 7.475, 3.138], [0.0, 5.576, 3.138], [-3.106, 2.501, 3.138], [3.106, 5.576, 3.138], [0.0, 0.014, 4.931], [0.0, 8.062, 4.931], [3.106, 4.988, 4.931], [3.106, 3.089, 4.931], [-3.106, 4.988, 4.931], [-3.106, 3.089, 4.931], [0.0, 4.988, 4.931], [0.0, 3.089, 4.931], [-1.551, 7.474, 5.832], [-1.55, 5.576, 5.842], [1.553, 2.497, 5.829], [-4.658, 5.575, 5.841], [1.549, 7.479, 5.822], [1.545, 5.578, 5.821], [-1.549, 2.501, 5.82], [4.662, 5.575, 5.827], [1.527, 4.982, 7.602], [4.67, 4.985, 7.618], [-1.542, 4.991, 7.644], [-1.541, 3.093, 7.605], [1.543, 8.071, 7.609], [-4.658, 4.995, 7.647], [-1.546, 8.06, 7.632], [1.552, 3.084, 7.628], [3.082, 5.589, 8.446], [3.106, 7.487, 8.465], [-3.1, 7.473, 8.521], [0.012, 7.473, 8.535], [-0.006, 2.491, 8.522], [-3.092, 5.586, 8.55], [-0.004, 0.594, 8.553], [0.011, 5.57, 8.573], [3.045, 5.012, 10.196], [-3.089, 3.121, 10.222], [-3.045, 4.987, 10.352], [3.115, 3.111, 10.322], [0.024, 8.062, 10.333], [-0.02, 3.076, 10.313], [-0.05, 9.955, 10.378], [0.028, 4.968, 10.401], [4.537, 5.565, 11.113], [-4.637, 5.606, 11.211], [1.541, 2.566, 11.223], [1.638, 7.557, 11.223], [-1.616, 2.466, 11.208], [-1.516, 7.444, 11.272], [1.601, 5.635, 11.299], [-1.503, 5.508, 11.332], [3.416, 4.926, 12.956], [-4.542, 5.493, 13.226], [0.78, 5.987, 13.476], [-0.261, 8.706, 13.461], [-3.478, 2.918, 13.501], [1.306, 3.273, 13.589], [-1.408, 4.472, 13.525], [-2.41, 7.123, 13.608], [-0.8, 1.598, 13.64], [2.311, 6.051, 15.637], [-2.706, 5.564, 15.782], [0.159, 4.496, 15.748], [-4.851, 4.004, 15.684], [-0.528, 7.139, 15.822], [-1.908, 2.852, 15.837], [4.954, 4.941, 15.808], [2.861, 3.357, 15.883], [0.742, 1.733, 15.954], [-3.726, 6.703, 18.18], [-1.705, 8.4, 18.084], [-5.813, 5.032, 18.081], [-3.069, 3.991, 18.042], [-1.052, 5.743, 18.124], [1.082, 7.306, 18.105], [-0.329, 2.838, 18.087], [1.67, 4.56, 18.069], [3.777, 6.207, 18.055], [-1.304, 4.129, 20.267], [0.662, 5.857, 20.398], [2.82, 7.448, 20.332], [-0.842, 1.312, 20.389], [1.294, 2.883, 20.381], [3.21, 4.709, 20.227], [-4.446, 5.125, 20.471], [-2.339, 6.686, 20.673], [-0.408, 8.564, 20.463]]}}, {"contact_face": "(011)", "contact_strains_percent": [-1.5, -4.9], "area_angstrom2": 61.8, "formula": "Al72N72Nb20Pt37", "electron_barrier_eV": 2.91, "hole_barrier_eV": 2.7, "interface_energy_J_per_m2": 2.59, "rough_electron_barriers_at_the_semiconductors_upper_and_lower_faces_from_the_field_in_its_middle_eV": [2.65, 3.17], "k_mesh": [4, 4, 1], "largest_force_eV_per_angstrom": 0.067, "relaxation_settled": true, "thickest_mixed_layer_angstrom": 0.0, "contact_atoms": 57, "contact_atoms_over_3.6_angstrom_from_the_semiconductors": 40, "structure_from_the_learned_potential": {"lattice_angstrom": [[-6.212, 0.0, 0.0], [-3.106, -9.947, 0.0], [2.183, 3.508, 39.503]], "species": ["Nb", "Nb", "Nb", "Nb", "Nb", "Pt", "Pt", "Pt", "Pt", "Pt", "Nb", "Pt", "Pt", "Al", "N", "Al", "Al", "N", "Al", "N", "N", "N", "N", "Al", "Al", "Al", "N", "N", "Al", "Al", "Al", "Al", "N", "N", "N", "Al", "N", "N", "N", "N", "N", "Al", "Al", "Al", "Al", "Al", "N", "Al", "N", "Al", "N", "Al", "N", "Al", "N", "Al", "N", "Al", "N", "Al", "N", "Al", "N", "Al", "N", "Al", "N", "Al", "N", "Al", "N", "Al", "N", "Al", "N", "Al", "N", "Al", "N", "Al", "N", "Al", "N", "Al", "N", "Al", "N", "Al", "N", "Al", "N", "Al", "N", "Al", "N", "Al", "N", "Al", "N", "Al", "N", "Al", "N", "Al", "N", "Al", "N", "Al", "N", "Al", "N", "Al", "N", "Al", "N", "Al", "N", "Al", "N", "Al", "N", "Al", "N", "Al", "N", "Al", "Al", "Al", "Al", "N", "N", "N", "N", "Al", "Al", "N", "N", "Al", "N", "N", "Al", "N", "N", "Al", "Al", "Al", "Al", "N", "N", "Al", "N", "N", "Al", "N", "Al", "N", "Al", "Nb", "Nb", "Pt", "Nb", "Pt", "Nb", "Pt", "Pt", "Pt", "Pt", "Pt", "Pt", "Pt", "Pt", "Nb", "Nb", "Nb", "Nb", "Nb", "Pt", "Pt", "Pt", "Pt", "Pt", "Pt", "Pt", "Pt", "Pt", "Pt", "Nb", "Nb", "Nb", "Nb", "Nb", "Pt", "Pt", "Pt", "Pt", "Pt", "Pt", "Pt", "Pt", "Pt", "Pt"], "cartesian_positions_angstrom": [[-2.53, -3.617, -15.454], [-3.045, -9.602, -15.446], [-6.774, -5.612, -15.432], [-4.312, -1.661, -15.412], [-4.87, -7.606, -15.326], [-4.944, -4.245, -13.751], [-4.938, -9.778, -13.512], [-7.61, -9.819, -13.407], [-6.492, -7.181, -13.284], [-3.119, -7.748, -13.287], [-6.528, -2.125, -13.205], [-2.991, -2.242, -13.173], [-1.506, -4.536, -13.174], [-3.124, -9.813, -11.307], [-6.233, -1.848, -11.26], [-3.133, -4.979, -11.231], [-6.159, -5.005, -11.211], [-3.11, -6.833, -11.208], [-3.086, 0.006, -11.122], [-6.217, -6.855, -11.148], [-3.106, -1.836, -11.022], [-1.538, -4.364, -10.346], [-7.788, -9.322, -10.328], [-4.646, -7.441, -10.344], [-7.784, -7.426, -10.329], [-4.664, -2.469, -10.313], [-4.654, -4.354, -10.326], [-4.632, -9.324, -10.296], [-1.566, -2.478, -10.277], [-7.762, -4.978, -8.51], [-4.674, 0.011, -8.512], [-1.539, 0.011, -8.499], [-4.68, -1.887, -8.522], [-7.77, -6.862, -8.525], [-4.659, -6.858, -8.532], [-4.657, -4.969, -8.507], [-1.537, -1.89, -8.505], [-6.215, -9.353, -7.636], [-3.103, -4.368, -7.637], [-6.212, -4.377, -7.63], [-3.105, -9.342, -7.614], [-6.212, -7.449, -7.63], [-3.111, -2.467, -7.623], [-3.11, -7.444, -7.621], [-6.21, -2.48, -7.602], [-3.105, -4.958, -5.827], [-3.107, -6.855, -5.832], [-6.212, -4.965, -5.824], [-6.212, -6.862, -5.837], [-3.105, -9.932, -5.819], [-6.211, -1.884, -5.824], [-6.213, -9.931, -5.827], [-3.107, -1.884, -5.835], [-4.659, -7.446, -4.931], [-4.659, -9.345, -4.931], [-7.765, -7.446, -4.931], [-7.765, -9.345, -4.931], [-1.553, -2.472, -4.931], [-1.553, -4.371, -4.931], [-4.659, -2.472, -4.931], [-4.659, -4.371, -4.931], [-1.553, -4.959, -3.138], [-7.765, -6.858, -3.138], [-4.659, -4.959, -3.138], [-4.659, -6.858, -3.138], [-7.765, -9.932, -3.138], [-4.659, -1.885, -3.138], [-4.659, -9.932, -3.138], [-1.553, -1.885, -3.138], [-3.106, -7.446, -2.242], [-3.106, -9.345, -2.242], [-6.212, -7.446, -2.242], [-6.212, -9.345, -2.242], [-6.212, -2.472, -2.242], [-6.212, -4.371, -2.242], [-3.106, -2.472, -2.242], [-3.106, -4.371, -2.242], [-6.212, -4.959, -0.448], [-6.212, -6.858, -0.448], [-3.106, -4.959, -0.448], [-3.106, -6.858, -0.448], [-6.212, -9.932, -0.448], [-3.106, -1.885, -0.448], [-3.106, -9.932, -0.448], [-6.212, -1.885, -0.448], [-7.765, -7.446, 0.448], [-7.765, -9.345, 0.448], [-4.659, -7.446, 0.448], [-4.659, -9.345, 0.448], [-4.659, -2.472, 0.448], [-4.659, -4.371, 0.448], [-1.553, -2.472, 0.448], [-1.553, -4.371, 0.448], [-4.659, -4.959, 2.242], [-4.659, -6.858, 2.242], [-1.553, -4.959, 2.242], [-7.765, -6.858, 2.242], [-4.659, -9.932, 2.242], [-1.553, -1.885, 2.242], [-7.765, -9.932, 2.242], [-4.659, -1.885, 2.242], [-6.212, -7.446, 3.138], [-6.212, -9.345, 3.138], [-3.106, -7.446, 3.138], [-3.106, -9.345, 3.138], [-3.106, -2.472, 3.138], [-3.106, -4.371, 3.138], [-6.212, -2.472, 3.138], [-6.212, -4.371, 3.138], [-3.106, -4.959, 4.931], [-3.106, -6.858, 4.931], [-6.212, -4.959, 4.931], [-6.212, -6.858, 4.931], [-3.106, -9.932, 4.931], [-6.212, -1.885, 4.931], [-6.212, -9.932, 4.931], [-3.106, -1.885, 4.931], [-4.652, -7.45, 5.808], [-4.659, -9.347, 5.844], [-7.769, -7.447, 5.815], [-7.766, -9.345, 5.841], [-1.558, -2.472, 5.82], [-1.555, -4.372, 5.845], [-4.654, -2.471, 5.823], [-4.66, -4.369, 5.839], [-4.663, -4.96, 7.615], [-4.662, 0.008, 7.621], [-7.77, -4.961, 7.626], [-1.548, 0.008, 7.627], [-4.637, -6.86, 7.604], [-7.769, -6.86, 7.621], [-1.562, -1.887, 7.627], [-4.647, -1.887, 7.636], [-6.192, -7.466, 8.442], [-6.216, -2.483, 8.475], [-6.214, -4.37, 8.538], [-6.217, -9.369, 8.545], [-3.103, -7.448, 8.515], [-3.122, -4.359, 8.548], [-3.101, -9.343, 8.552], [-3.096, -2.461, 8.547], [-6.15, -6.825, 10.183], [-6.223, -1.905, 10.248], [-6.23, -4.954, 10.318], [-3.143, -4.927, 10.313], [-6.209, -0.012, 10.334], [-3.113, -0.003, 10.335], [-3.093, -6.819, 10.359], [-3.078, -1.904, 10.431], [-7.651, -7.387, 11.117], [-4.666, -9.309, 11.168], [-7.768, -9.272, 11.236], [-4.68, -7.376, 11.249], [-1.595, -4.416, 11.26], [-4.704, -2.41, 11.26], [-4.68, -4.36, 11.34], [-1.46, -2.485, 11.382], [-2.015, -5.326, 13.145], [-4.639, -9.582, 13.174], [-5.894, -1.724, 13.279], [-7.96, -9.22, 13.294], [-6.256, -7.001, 13.286], [-5.192, -4.548, 13.353], [-3.727, -7.276, 14.031], [-3.368, -1.308, 14.222], [-1.459, -3.283, 14.398], [-3.482, -4.872, 15.403], [-5.907, -8.786, 15.439], [-7.738, -6.8, 15.539], [-0.859, -0.78, 15.574], [-5.244, -2.906, 15.619], [-2.757, -2.478, 16.796], [-5.24, -6.438, 16.718], [-4.602, -0.464, 16.761], [-7.105, -4.467, 16.8], [-3.362, -8.39, 16.721], [-4.635, -4.066, 18.027], [-7.12, -8.024, 17.985], [-6.488, -2.069, 18.034], [-2.77, -6.03, 17.98], [-2.141, -0.06, 17.968], [-6.459, -5.666, 19.235], [-8.947, -9.624, 19.198], [-2.111, -3.675, 19.238], [-4.594, -7.638, 19.185], [-3.972, -1.672, 19.215], [-1.497, -1.298, 20.46], [-3.983, -5.287, 20.495], [-6.469, -9.246, 20.434], [-5.837, -3.297, 20.499], [-8.336, -7.261, 20.461], [-3.361, -2.896, 21.696], [-5.877, -6.885, 21.683], [-5.239, -0.893, 21.663], [-7.719, -4.884, 21.703], [-3.997, -8.844, 21.661], [-5.176, -4.511, 23.014], [-7.72, -8.525, 23.067], [-0.857, -2.535, 23.018], [-3.342, -6.502, 23.003], [-2.735, -0.541, 22.922]]}, "structure_relaxed_in_r2scan": {"lattice_angstrom": [[-6.212, 0.0, 0.0], [-3.106, -9.947, 0.0], [2.32, 3.651, 39.58]], "species": ["Nb", "Nb", "Nb", "Nb", "Nb", "Pt", "Pt", "Pt", "Pt", "Pt", "Nb", "Pt", "Pt", "Al", "N", "Al", "Al", "N", "Al", "N", "N", "N", "N", "Al", "Al", "Al", "N", "N", "Al", "Al", "Al", "Al", "N", "N", "N", "Al", "N", "N", "N", "N", "N", "Al", "Al", "Al", "Al", "Al", "N", "Al", "N", "Al", "N", "Al", "N", "Al", "N", "Al", "N", "Al", "N", "Al", "N", "Al", "N", "Al", "N", "Al", "N", "Al", "N", "Al", "N", "Al", "N", "Al", "N", "Al", "N", "Al", "N", "Al", "N", "Al", "N", "Al", "N", "Al", "N", "Al", "N", "Al", "N", "Al", "N", "Al", "N", "Al", "N", "Al", "N", "Al", "N", "Al", "N", "Al", "N", "Al", "N", "Al", "N", "Al", "N", "Al", "N", "Al", "N", "Al", "N", "Al", "N", "Al", "N", "Al", "N", "Al", "N", "Al", "Al", "Al", "Al", "N", "N", "N", "N", "Al", "Al", "N", "N", "Al", "N", "N", "Al", "N", "N", "Al", "Al", "Al", "Al", "N", "N", "Al", "N", "N", "Al", "N", "Al", "N", "Al", "Nb", "Nb", "Pt", "Nb", "Pt", "Nb", "Pt", "Pt", "Pt", "Pt", "Pt", "Pt", "Pt", "Pt", "Nb", "Nb", "Nb", "Nb", "Nb", "Pt", "Pt", "Pt", "Pt", "Pt", "Pt", "Pt", "Pt", "Pt", "Pt", "Nb", "Nb", "Nb", "Nb", "Nb", "Pt", "Pt", "Pt", "Pt", "Pt", "Pt", "Pt", "Pt", "Pt", "Pt"], "cartesian_positions_angstrom": [[-2.59, -3.684, -15.457], [-3.102, -9.619, -15.465], [-6.854, -5.685, -15.472], [-4.39, -1.719, -15.42], [-4.961, -7.622, -15.385], [-5.051, -4.23, -13.781], [-5.016, -9.756, -13.52], [-7.67, -9.785, -13.443], [-6.266, -7.001, -13.245], [-3.211, -7.739, -13.26], [-6.579, -2.133, -13.216], [-3.006, -2.243, -13.188], [-1.538, -4.575, -13.187], [-3.12, -9.785, -11.339], [-6.241, -1.831, -11.291], [-3.115, -4.98, -11.228], [-6.162, -5.019, -11.186], [-3.11, -6.824, -11.164], [-3.083, 0.031, -11.154], [-6.208, -6.845, -11.059], [-3.106, -1.814, -11.034], [-1.527, -4.348, -10.331], [-7.787, -9.325, -10.33], [-4.642, -7.442, -10.316], [-7.781, -7.433, -10.324], [-4.667, -2.448, -10.339], [-4.647, -4.335, -10.33], [-4.626, -9.324, -10.292], [-1.57, -2.463, -10.297], [-7.761, -4.972, -8.518], [-4.673, 0.016, -8.53], [-1.538, 0.014, -8.514], [-4.683, -1.882, -8.529], [-7.77, -6.856, -8.504], [-4.652, -6.849, -8.502], [-4.651, -4.961, -8.52], [-1.535, -1.883, -8.508], [-6.214, -9.352, -7.635], [-3.101, -4.362, -7.63], [-6.208, -4.374, -7.626], [-3.102, -9.342, -7.611], [-6.211, -7.446, -7.63], [-3.111, -2.463, -7.638], [-3.106, -7.443, -7.617], [-6.211, -2.477, -7.613], [-3.105, -4.959, -5.832], [-3.106, -6.856, -5.822], [-6.211, -4.966, -5.83], [-6.212, -6.862, -5.828], [-3.105, -9.935, -5.826], [-6.211, -1.886, -5.822], [-6.213, -9.932, -5.835], [-3.108, -1.886, -5.836], [-4.659, -7.446, -4.931], [-4.659, -9.345, -4.931], [-7.765, -7.446, -4.931], [-7.765, -9.345, -4.931], [-1.553, -2.472, -4.931], [-1.553, -4.371, -4.931], [-4.659, -2.472, -4.931], [-4.659, -4.371, -4.931], [-1.553, -4.959, -3.138], [-7.765, -6.858, -3.138], [-4.659, -4.959, -3.138], [-4.659, -6.858, -3.138], [-7.765, -9.932, -3.138], [-4.659, -1.885, -3.138], [-4.659, -9.932, -3.138], [-1.553, -1.885, -3.138], [-3.106, -7.446, -2.242], [-3.106, -9.345, -2.242], [-6.212, -7.446, -2.242], [-6.212, -9.345, -2.242], [-6.212, -2.472, -2.242], [-6.212, -4.371, -2.242], [-3.106, -2.472, -2.242], [-3.106, -4.371, -2.242], [-6.212, -4.959, -0.448], [-6.212, -6.858, -0.448], [-3.106, -4.959, -0.448], [-3.106, -6.858, -0.448], [-6.212, -9.932, -0.448], [-3.106, -1.885, -0.448], [-3.106, -9.932, -0.448], [-6.212, -1.885, -0.448], [-7.765, -7.446, 0.448], [-7.765, -9.345, 0.448], [-4.659, -7.446, 0.448], [-4.659, -9.345, 0.448], [-4.659, -2.472, 0.448], [-4.659, -4.371, 0.448], [-1.553, -2.472, 0.448], [-1.553, -4.371, 0.448], [-4.659, -4.959, 2.242], [-4.659, -6.858, 2.242], [-1.553, -4.959, 2.242], [-7.765, -6.858, 2.242], [-4.659, -9.932, 2.242], [-1.553, -1.885, 2.242], [-7.765, -9.932, 2.242], [-4.659, -1.885, 2.242], [-6.212, -7.446, 3.138], [-6.212, -9.345, 3.138], [-3.106, -7.446, 3.138], [-3.106, -9.345, 3.138], [-3.106, -2.472, 3.138], [-3.106, -4.371, 3.138], [-6.212, -2.472, 3.138], [-6.212, -4.371, 3.138], [-3.106, -4.959, 4.931], [-3.106, -6.858, 4.931], [-6.212, -4.959, 4.931], [-6.212, -6.858, 4.931], [-3.106, -9.932, 4.931], [-6.212, -1.885, 4.931], [-6.212, -9.932, 4.931], [-3.106, -1.885, 4.931], [-4.652, -7.45, 5.816], [-4.659, -9.349, 5.838], [-7.77, -7.447, 5.823], [-7.765, -9.347, 5.836], [-1.559, -2.473, 5.829], [-1.555, -4.373, 5.84], [-4.652, -2.472, 5.832], [-4.659, -4.37, 5.835], [-4.663, -4.958, 7.627], [-4.662, 0.011, 7.631], [-7.773, -4.959, 7.637], [-1.551, 0.009, 7.636], [-4.64, -6.857, 7.596], [-7.772, -6.859, 7.613], [-1.566, -1.886, 7.622], [-4.644, -1.885, 7.63], [-6.196, -7.461, 8.454], [-6.215, -2.477, 8.484], [-6.216, -4.364, 8.529], [-6.217, -9.364, 8.542], [-3.108, -7.444, 8.528], [-3.12, -4.357, 8.554], [-3.103, -9.34, 8.54], [-3.098, -2.457, 8.572], [-6.156, -6.817, 10.172], [-6.22, -1.896, 10.236], [-6.226, -4.953, 10.325], [-3.153, -4.938, 10.341], [-6.21, -0.007, 10.338], [-3.118, 0.01, 10.359], [-3.103, -6.822, 10.334], [-3.076, -1.892, 10.43], [-7.66, -7.36, 11.125], [-4.659, -9.318, 11.172], [-7.782, -9.25, 11.224], [-4.687, -7.384, 11.249], [-1.592, -4.419, 11.258], [-4.709, -2.414, 11.262], [-4.691, -4.348, 11.316], [-1.444, -2.478, 11.369], [-1.85, -5.243, 13.19], [-4.602, -9.549, 13.2], [-5.821, -1.694, 13.3], [-7.971, -9.149, 13.287], [-6.179, -7.044, 13.296], [-5.108, -4.547, 13.366], [-3.669, -7.163, 13.975], [-3.415, -1.183, 14.303], [-1.511, -3.119, 14.35], [-3.429, -4.858, 15.467], [-5.809, -8.713, 15.485], [-7.676, -6.742, 15.544], [-0.813, -0.703, 15.588], [-5.237, -2.935, 15.6], [-2.741, -2.409, 16.794], [-5.212, -6.366, 16.804], [-4.572, -0.367, 16.78], [-7.1, -4.391, 16.815], [-3.333, -8.306, 16.757], [-4.592, -3.99, 18.048], [-7.077, -7.961, 18.021], [-6.447, -2.0, 18.025], [-2.725, -5.97, 18.021], [-2.098, 0.002, 17.984], [-6.431, -5.594, 19.268], [-8.923, -9.555, 19.23], [-2.086, -3.586, 19.26], [-4.567, -7.575, 19.24], [-3.943, -1.587, 19.233], [-1.457, -1.204, 20.477], [-3.939, -5.213, 20.502], [-6.425, -9.174, 20.477], [-5.797, -3.204, 20.492], [-8.292, -7.19, 20.495], [-3.301, -2.812, 21.692], [-5.827, -6.814, 21.738], [-5.189, -0.814, 21.689], [-7.657, -4.807, 21.716], [-3.93, -8.762, 21.73], [-5.15, -4.416, 23.01], [-7.679, -8.431, 23.14], [-0.82, -2.457, 23.059], [-3.302, -6.405, 23.075], [-2.694, -0.466, 22.987]]}}], "notes_on_the_results": {"notes": ["the search could add or remove atoms at the chemical potentials given, as if from a reservoir, and the interface energy includes what that gained; had the two crystals been their only source, with pure elements left over, the same cells would give 2.65 J/m², or less if those elements reacted in turn"]}, "run_times": ["structure search with the learned potential PET-MAD, 2 runs (197 to 201 atoms): 1,063 to 1,119 s each on 16 vCPUs (AMD EPYC).", "r²SCAN relaxation in our DFT code, 2 runs (197 to 201 atoms): 763 to 783 s each on 16 vCPUs (Intel Xeon).", "r²SCAN single point in our DFT code (197 atoms): 1,880 s on 16 vCPUs (Intel Xeon).", "r²SCAN single point in our DFT code (201 atoms): 298 s on 16 vCPUs (Intel Xeon)."]}